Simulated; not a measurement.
{"formula": "Rb2SmTmS4", "space_group": "P2/m", "property": "effective masses", "method": {"name": "r²SCAN+rVV10 without spin–orbit coupling or phonons, as the bare bands' conductivity masses, averaged over each edge's carriers at 300 K", "program": "Our DFT code and BoltzTraP2 26.3.1", "known_error": "We have no test with 4f electrons in the core, and in our tests against HSE06 with spin–orbit coupling, r²SCAN's mean masses were 8% off for the electrons of 12 semiconductors and 13% off for the holes of nine, which were mostly too light."}, "notes": ["A carrier's mass is the harmonic mean over directions.", "The distance to the next band is the least at one k-point, among the states within 0.1 eV of the edge.", "Real 4f levels, which are left out, can lie within the gap, and then take the place of a band edge.", "The remaining notes are on the crystal's structure and ground state.", "Sm and Tm are calculated as trivalent, with their 4f electrons held in the core, so those moments and levels are left out. Their PAW files are pslibrary's, regenerated with an added f projector that was set by agreement with VASP.", "Sm's empty 4f level may really lie below the conduction band, and narrow the gap. Tm's empty 4f level may really lie below the conduction band, and narrow the gap.", "The gap in r²SCAN+rVV10 is usually too narrow, unless a real 4f level lies inside it."], "values": {"electron_mass_mₑ": 0.56, "electron_masses_by_direction_mₑ": {"along b": 0.47, "at 8° from the normal to the bc plane": 0.55, "at 8° from c": 0.71}, "electron_density_of_states_mass_mₑ": 1.1, "effective_density_of_conduction_states_at_300_K_per_cm3": 2.9e+19, "conduction_bottom_at": "Γ", "distance_to_the_next_conduction_band_eV": 0.01, "hole_mass_mₑ": 0.88, "hole_masses_by_direction_mₑ": {"along a": 0.63, "along b": 0.63, "normal to the ab plane": 4.2}, "hole_density_of_states_mass_mₑ": 1.7, "effective_density_of_valence_states_at_300_K_per_cm3": 5.6e+19, "valence_top_at": "Γ", "distance_to_the_next_valence_band_eV": 0.0}, "structure": {"cell": {"a": 7.027, "b": 4.054, "c": 7.965, "beta": 107.08}, "sites": [["Rb", "1a", 0, 0, 0], ["Rb", "1e", 0.5, 0.5, 0], ["Sm", "1f", 0, 0.5, 0.5], ["Tm", "1g", 0.5, 0, 0.5], ["S", "2m", 0.2402, 0, 0.696], ["S", "2n", 0.2769, 0.5, 0.3074]], "relaxed_in": "r²SCAN+rVV10", "starting_structure": "a calculated one from the Alexandria database"}, "ground_state": {"method": "r²SCAN+rVV10", "program": "our DFT code", "energy_above_hull_meV_per_atom": 5, "magnetic_order_without_4f_moments": "none"}, "notes_on_the_results": {"notes": ["Two bands meet at the valence top, to within 5 meV."]}, "run_times": {"this_property": ["Our DFT code, r²SCAN+rVV10 single point with band energies, 2 runs (8 atoms, 48 k-points): 10 s (bands at 44 k-points) and 12 s (bands at 74 k-points) on 4 vCPUs (Intel Xeon).", "Our DFT code, r²SCAN+rVV10 single point with band energies, 4 runs (8 atoms, 48 k-points): from 8 s to 14 s (both of those: bands at 320 k-points) on 16 vCPUs (Intel Xeon), summing to 44 s.", "BoltzTraP2, band interpolation and Boltzmann transport (8 atoms, 5 bands, 635 irreducible k-points): 23 s on 4 vCPUs (AMD EPYC).", "Together these used 15 vCPU-minutes."]}}